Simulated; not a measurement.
{"series": "Selective deposition: TaCl₅ [tantalum pentachloride], with no inhibitor, on two surfaces. The first is each member in turn, and the second is amorphous SiO₂ with 4.1 OH per nm²", "what_changes": "the first surface", "about": "These values are gathered from the members' own records, and the series may have further members that aren't given here. A pair of members is compared in the methods that have both. The methods disagree on it if two put it in opposite orders, each by more than any stated margin, and it's otherwise too close to tell if one is within that margin. Signs are counted likewise. A percentage is null where the mean size is within the margin. Agreement between methods doesn't show that they're right.", "quantities": [{"quantity": "log₁₀ of the precursor's uptake on the first surface over that on the second, at 250 °C", "methods_and_checks": ["Plane-wave PAW DFT, on periodic slabs. Learned potentials quenched any glass and proposed the poses and paths, and r²SCAN+rVV10 refined the lowest, so it gives the structures, bond lengths and charges. The other functionals' energies are single points on those structures, with hybrids only where the slab has a gap. A lower pose or path may exist, and only a few sorts of first reaction were searched. Rates are by transition-state theory, with the precursor at 10 Pa, and some vibrations only estimated. They can't exceed the collisions, so methods that reach that limit agree whatever their barriers. The precursor's uptake is how often an empty site gains it for at least a second. Where the bound molecule stays that long, every collision is assumed to count, less any that a calculated saddle before that state turns back. Otherwise it's the collisions times the chance of its likeliest reaction that leaves its central atom there. It has a range where a product can fall back or carry that atom off, or where the whole molecule, if it ignored its neighbours, would fill most sites but leaves within a second, as the further step that uses that state up takes a second or no time. Where r²SCAN+rVV10 has a by-product leave within that second, its calculated exit is the further step, and gives no range. A method that gives a member such a range has no value for it, so the tallies leave it out, and can overstate the agreement. An H that splits off on a metal is assumed not to return. rev-vdW-DF2 and optB88-vdW are close kin, so their agreement shows little. A star marks what is bound to the surface, and ·H a molecule or ligand that has taken up a hydrogen. This method's transition states missed our check against measurements: r²SCAN+rVV10 put 18 of 19, mostly of small molecules on silicon and metals, lower against the gas than experiments do, and was off by 0.38 eV on average (76% of their mean size, or 3.7 decades in a rate at 250 °C), and rev-vdW-DF2 by 0.30 eV (59%). A second check judged r²SCAN+rVV10's mean errors by pass marks that we fixed beforehand. Its measurements are mostly of small molecules, and its desorptions mostly of weakly bound ones, near 200 K. The 55 free-energy barriers to desorption from metals were 22% off, mostly too high, which passes, but is no better than guessing one value for all (rev-vdW-DF2 was 30% off, mostly too low, and misses). Without Au and Ag r²SCAN+rVV10's error is 32%, which would miss. The 31 on bare oxides and graphite were 18% off, which passes (rev-vdW-DF2 was 29% off, and misses). The 20 prefactors of desorption were 1.5 decades off, mostly too high, which only just passes, but is no better than guessing one value for all. The 16 free-energy barriers to a first reaction on metals were 26% off, mostly too low, which misses (rev-vdW-DF2 was 26% off, mostly too low, and misses). The 14 free-energy barriers to a layer's decomposition on metals were 51% off, mostly too high, which misses, and is no better than guessing one value for all (rev-vdW-DF2 was 50% off, and misses). The worst was four times too high, in a perfect layer that left its fragments no free site, and 3 more layers gave no value. The 10 chances that a precursor reacts at a collision were 4.2 decades off, too high in 8, which misses, and is no better than guessing one value for all (rev-vdW-DF2 was 4.0 decades off, too high in 8, and misses). About half of those references are our estimates from the dose that saturates a face, whereas the calculation is for its best site. The 12 chances that H₂ or CH₄ reacts at a collision with a metal were 1.6 decades off, too high in 12, which passes (rev-vdW-DF2 was 1.0 decades off, too high in 10, and passes). The 43 full layers' densities were 27% off, which misses. On metals the outcome was right for 42 of 43 molecules that react on heating, and 18 of 27 that leave whole, which misses. Another 5 of its slowest cases hadn't ended. No rate was checked for a precursor of Mo, Ru or Hf, on a native oxide, or for any precursor on a layer. Such calculations failed our test of whether they predict a measured selectivity. A kinetic rule, which we fixed beforehand, turned their energies into a call of growth on one surface, on the other, or with no selectivity. It was right for 22 of 50 published cases (44%), where always saying “no selectivity” is right for 25. Of the 25 selective cases it got 6 and had 3 backwards, and it called 9 of the other 25 selective. Where all the functionals agreed it was right for 19 of 38. On 24 further cases it got 11, as does that same guess. This tests the slabs, the energies and that rule together, and says nothing of any one energy's accuracy. The simpler comparisons of rates that are given here weren't tested themselves, and neither they nor the methods' agreement should be read as a forecast of whether or where a film grows. Each surface is one small, ideal patch, which is taken to stay as it is. A rate is that of the most reactive site that was found, however scarce, so a face with few such sites can seem as reactive as one with many. Steps, grain boundaries, dirt, later reactions, the precursor's decomposition in the gas and the growth of nuclei are left out, so a ratio of first steps' rates isn't a film's selectivity."], "members": [{"member": "bare Cu(111)", "note": "By r²SCAN+rVV10, on Cu(111) the precursor is taken up by reacting (TaCl₅ → TaCl₄* + Cl*), at about 10^4 s⁻¹. On SiO₂ the precursor is taken up by reacting (O–H* + TaCl₅ → O–TaCl₄* + HCl), at about 10^4 s⁻¹. Its calculated uptake is within tenfold on the two by r²SCAN+rVV10, but left undecided between the two by rev-vdW-DF2 and optB88-vdW. It's over 1 s⁻¹ on both by r²SCAN+rVV10. Its reaction on Cu(111) has these doubts. Its reaction energy is that of a lower form of the product, to which no way was calculated. Its reaction on SiO₂ has these doubts. Another proposed path, which might be lower, came to nothing in DFT. Its saddle is very loose, or another motion's.", "r²SCAN+rVV10": 0.0}, {"member": "bare Mo(110)", "note": "By r²SCAN+rVV10, on Mo(110) the precursor binds by 4.8 eV and stays, and is assumed to be taken up at every collision, which is an upper limit, as any barrier on its way in is left out. On SiO₂ the precursor is taken up by reacting (O–H* + TaCl₅ → O–TaCl₄* + HCl), at about 10^4 s⁻¹. Its calculated uptake is within tenfold on the two by all 3 methods. It's over 1 s⁻¹ on both by all 3 methods. Its reaction on SiO₂ has these doubts. Another proposed path, which might be lower, came to nothing in DFT. Its saddle is very loose, or another motion's.", "r²SCAN+rVV10": 0.0, "rev-vdW-DF2": 0.4, "optB88-vdW": 0.0}, {"member": "bare Ru(0001)", "note": "By r²SCAN+rVV10, on Ru(0001) the precursor binds by 4.1 eV and stays, and is assumed to be taken up at every collision, which is an upper limit, as any barrier on its way in is left out. On SiO₂ the precursor is taken up by reacting (O–H* + TaCl₅ → O–TaCl₄* + HCl), at about 10^4 s⁻¹. Its calculated uptake is within tenfold on the two by all 3 methods. It's over 1 s⁻¹ on both by all 3 methods. Its reaction on SiO₂ has these doubts. Another proposed path, which might be lower, came to nothing in DFT. Its saddle is very loose, or another motion's.", "r²SCAN+rVV10": 0.0, "rev-vdW-DF2": 0.4, "optB88-vdW": 0.0}, {"member": "bare W(110)", "note": "By r²SCAN+rVV10, on W(110) the precursor binds by 4.6 eV and stays, and is assumed to be taken up at every collision, which is an upper limit, as any barrier on its way in is left out. On SiO₂ the precursor is taken up by reacting (O–H* + TaCl₅ → O–TaCl₄* + HCl), at about 10^4 s⁻¹. Its calculated uptake is within tenfold on the two by all 3 methods. It's over 1 s⁻¹ on both by all 3 methods. Its reaction on SiO₂ has these doubts. Another proposed path, which might be lower, came to nothing in DFT. Its saddle is very loose, or another motion's.", "r²SCAN+rVV10": 0.0, "rev-vdW-DF2": 0.4, "optB88-vdW": 0.0}], "agreement": {"margin": 1.0, "all methods": {"on_each_member's_sign": {"agree": 0, "disagree": 0, "too_close_to_tell": 3}, "on_each_pair's_order": {"agree": 0, "disagree": 0, "too_close_to_tell": 3}}, "rev-vdW-DF2 against r²SCAN+rVV10": {"on_each_member's_sign": {"agree": 0, "disagree": 0, "too_close_to_tell": 3}, "on_each_pair's_order": {"agree": 0, "disagree": 0, "too_close_to_tell": 3}, "mean_difference": 0.4, "mean_absolute_difference_as_percent_of_the_mean_size": null, "mean_absolute_difference_in_changes_between_members_as_percent_of_their_mean_size": null}, "optB88-vdW against r²SCAN+rVV10": {"on_each_member's_sign": {"agree": 0, "disagree": 0, "too_close_to_tell": 3}, "on_each_pair's_order": {"agree": 0, "disagree": 0, "too_close_to_tell": 3}, "mean_difference": 0.0, "mean_absolute_difference_as_percent_of_the_mean_size": null, "mean_absolute_difference_in_changes_between_members_as_percent_of_their_mean_size": null}}}, {"quantity": "the precursor's binding energy on the first clean surface less that on the second, in eV, which is negative where the first binds it more strongly", "methods_and_checks": ["Plane-wave PAW DFT, on periodic slabs. Learned potentials quenched any glass and proposed the poses and paths, and r²SCAN+rVV10 refined the lowest, so it gives the structures, bond lengths and charges. The other functionals' energies are single points on those structures, with hybrids only where the slab has a gap. A lower pose or path may exist, and only a few sorts of first reaction were searched. This method's transition states missed our check against measurements: r²SCAN+rVV10 put 18 of 19, mostly of small molecules on silicon and metals, lower against the gas than experiments do, and was off by 0.38 eV on average (76% of their mean size, or 3.7 decades in a rate at 250 °C), and rev-vdW-DF2 by 0.30 eV (59%). A second check judged r²SCAN+rVV10's mean errors by pass marks that we fixed beforehand. Its measurements are mostly of small molecules, and its desorptions mostly of weakly bound ones, near 200 K. The 55 free-energy barriers to desorption from metals were 22% off, mostly too high, which passes, but is no better than guessing one value for all (rev-vdW-DF2 was 30% off, mostly too low, and misses). Without Au and Ag r²SCAN+rVV10's error is 32%, which would miss. The 31 on bare oxides and graphite were 18% off, which passes (rev-vdW-DF2 was 29% off, and misses). The 20 prefactors of desorption were 1.5 decades off, mostly too high, which only just passes, but is no better than guessing one value for all. The 16 free-energy barriers to a first reaction on metals were 26% off, mostly too low, which misses (rev-vdW-DF2 was 26% off, mostly too low, and misses). The 14 free-energy barriers to a layer's decomposition on metals were 51% off, mostly too high, which misses, and is no better than guessing one value for all (rev-vdW-DF2 was 50% off, and misses). The worst was four times too high, in a perfect layer that left its fragments no free site, and 3 more layers gave no value. The 10 chances that a precursor reacts at a collision were 4.2 decades off, too high in 8, which misses, and is no better than guessing one value for all (rev-vdW-DF2 was 4.0 decades off, too high in 8, and misses). About half of those references are our estimates from the dose that saturates a face, whereas the calculation is for its best site. The 12 chances that H₂ or CH₄ reacts at a collision with a metal were 1.6 decades off, too high in 12, which passes (rev-vdW-DF2 was 1.0 decades off, too high in 10, and passes). The 43 full layers' densities were 27% off, which misses. On metals the outcome was right for 42 of 43 molecules that react on heating, and 18 of 27 that leave whole, which misses. Another 5 of its slowest cases hadn't ended. No rate was checked for a precursor of Mo, Ru or Hf, on a native oxide, or for any precursor on a layer. These are calculated steps on ideal slabs, and no forecast of whether or where a film grows, even where the methods agree. A rule that we built on such steps called 22 of 50 published cases of selective deposition rightly (44%), where always saying “no selectivity” gets 25."], "members": [{"member": "bare Cu(111)", "r²SCAN+rVV10": -0.39, "rev-vdW-DF2": 0.02, "optB88-vdW": 0.18}, {"member": "bare Mo(110)", "r²SCAN+rVV10": -3.54, "rev-vdW-DF2": -3.31, "optB88-vdW": -3.05}, {"member": "bare Ru(0001)", "r²SCAN+rVV10": -2.86, "rev-vdW-DF2": -2.48, "optB88-vdW": -2.17}, {"member": "bare W(110)", "r²SCAN+rVV10": -3.34, "rev-vdW-DF2": -3.06, "optB88-vdW": -2.75}], "agreement": {"margin": 0.05, "all methods": {"on_each_member's_sign": {"agree": 3, "disagree": 1}, "on_each_pair's_order": {"agree": 6, "disagree": 0}}, "rev-vdW-DF2 against r²SCAN+rVV10": {"on_each_member's_sign": {"agree": 3, "disagree": 0, "too_close_to_tell": 1}, "on_each_pair's_order": {"agree": 6, "disagree": 0}, "mean_difference": 0.325, "mean_absolute_difference_as_percent_of_the_mean_size": 12.8, "mean_absolute_difference_in_changes_between_members_as_percent_of_their_mean_size": 6.4}, "optB88-vdW against r²SCAN+rVV10": {"on_each_member's_sign": {"agree": 3, "disagree": 1}, "on_each_pair's_order": {"agree": 6, "disagree": 0}, "mean_difference": 0.585, "mean_absolute_difference_as_percent_of_the_mean_size": 23.1, "mean_absolute_difference_in_changes_between_members_as_percent_of_their_mean_size": 6.2}}}]}